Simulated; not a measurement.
{"formula": "Cs2RuBr5Cl", "space_group": "I4mm", "property": "altermagnetism and spin splitting", "method": {"name": "r²SCAN+rVV10", "program": "dft", "known_error": "Its classing of a given order agreed with a second analysis for all 137 antiferromagnets in our tests, so it is as sure as the calculated order and structure."}, "notes": ["In the calculated order, spins are opposed in all of the Ru–Ru pairs at 7.40 Å and in none at 7.53 Å. The real crystal's pattern can be another.", "The remaining notes are on the crystal's structure and ground state.", "Without a U, the gap in r²SCAN+rVV10 of a compound with moments on an open d shell can be several times too narrow.", "r²SCAN+rVV10 can choose the wrong magnetic order, or give one to a crystal that really has none."], "caution": "The crystal's structure or ground state is in some doubt; see the notes after the results.", "values": {"is_altermagnet": false, "largest_spin_moment_within_a_sphere_μB": 1.36}, "structure": {"cell": {"a": 7.527, "c": 10.282}, "sites": [["Cs", "4b", 0, 0.5, 0], ["Ru", "2a", 0, 0, 0.2492], ["Br", "2a", 0, 0, 0.4892], ["Br", "8c", 0.2362, 0.2362, 0.2499], ["Cl", "2a", 0, 0, 0.0234]], "relaxed_in": "r²SCAN+rVV10", "starting_structure": "a calculated one from the Alexandria database"}, "ground_state": {"method": "r²SCAN+rVV10", "program": "dft", "energy_above_hull_meV_per_atom": 3, "magnetic_order": "antiferromagnetic"}, "notes_on_the_results": {"notes": ["It isn't an altermagnet, since a translation takes one spin's atoms to the other's, which makes the two spins' bands the same at every k-point. None of the orders that were searched is one.", "The remaining notes are on the crystal's structure and ground state.", "The ground state leaves out spin–orbit coupling, which is strong on Ru, and can change or remove the moments, and with them the order and any gap."]}}